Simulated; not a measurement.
{"formula": "BiAlO4", "space_group": "Cmmm", "property": "elastic stiffness", "method": {"name": "r²SCAN, from the stresses under strains of about 1% with the atoms relaxed, at 0 K", "program": "dft", "known_error": "In our tests of r²SCAN on semiconductors and insulators without moments, the bulk modulus was typically 6% from the measured one (167 crystals), and the shear modulus 4%, mostly too high (57). The strained cells have tetrahedra with Blöchl's correction."}, "notes": ["The constants are the independent ones, in Voigt's notation, with x along a and y in the plane of a and b.", "The first three moduli are a polycrystal's, as Hill's means of Reuss's and Voigt's bounds, and they give the sound speeds and the Debye temperature. The hydrostatic bulk modulus is a single crystal's, in the limit of zero pressure. The minimum conductivity is Cahill's estimate of what vibrations alone would carry in the same solid fully disordered, at high temperature, and isn't the crystal's.", "An elastically stable crystal can still have unstable vibrations.", "The values leave out spin–orbit coupling."], "caution": "The crystal's structure or ground state is in some doubt; see the notes after the results.", "values": {"bulk_modulus_GPa": 194, "shear_modulus_GPa": 101, "young_modulus_GPa": 259, "poisson_ratio": 0.28, "elastically_stable": true, "elastic_constants_GPa": {"C11": 484, "C12": 10.0, "C13": 78.3, "C22": 350, "C23": 183, "C33": 389, "C44": 131, "C55": 76.0, "C66": 48.9}, "density_g_per_cm3": 7.44, "hydrostatic_bulk_modulus_GPa": 193, "bulk_modulus_bounds_GPa": [193, 196], "shear_modulus_bounds_GPa": [88.1, 115], "universal_anisotropy_index": 1.5, "bulk_over_shear_modulus": 1.92, "young_moduli_along_x_y_z_GPa": [465, 262, 282], "linear_compressibilities_along_x_y_z_per_TPa": [1.83, 2.19, 1.17], "longitudinal_sound_speed_km_per_s": 6.66, "transverse_sound_speed_km_per_s": 3.69, "mean_sound_speed_km_per_s": 4.11, "debye_temperature_K": 548, "minimum_lattice_thermal_conductivity_W_per_m_K": 1.6}, "structure": {"cell": {"a": 6.465, "b": 6.555, "c": 3.16}, "sites": [["Bi", "2a", 0, 0, 0], ["Al", "2c", 0.5, 0, 0.5], ["O", "4g", 0.3194, 0, 0], ["O", "4j", 0, 0.2118, 0.5]], "relaxed_in": "r²SCAN", "starting_structure": "a calculated one from the Alexandria database"}, "ground_state": {"method": "r²SCAN", "program": "dft", "energy_above_hull_meV_per_atom": 104, "magnetic_order": "none"}, "notes_on_the_results": {"notes": ["The remaining notes are on the crystal's structure and ground state.", "In r²SCAN, a gap as narrow as this crystal's is often half the real one, or less."]}, "run_times": {"this_property": ["r²SCAN relaxation in a fixed cell for the elastic constants, 6 runs (6 atoms, 4,725 k-points): from 12 s to 22 s (both of those: 4 steps) on 16 vCPUs (AMD EPYC), summing to 1.7 min."]}}